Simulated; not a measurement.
{"formula": "Y5Fe2Te2", "space_group": "Cmcm", "property": "plasma frequency and Fermi velocity", "method": {"name": "r²SCAN+rVV10", "program": "The DFT code and BoltzTraP2 26.3.1", "known_error": "In our tests on 28 metals, its plasma frequencies missed the measured ones by 13% in the median and were mostly too high, most of all in the magnets Fe and FeSn, at 1.7 and 2.6 times the measured."}, "notes": ["BoltzTraP2 interpolated the bands from 775 irreducible k-points. The sums over the Fermi surface are at 300 K, without spin–orbit coupling. The plasma frequency is Drude's, unscreened. All electrons are taken to have one mean free path λ, which isn't calculated. Correlations that make electrons heavier are left out.", "These are the figures of the magnetic order that is given, and can change much with that order.", "The remaining notes are on the crystal's structure and ground state.", "r²SCAN+rVV10 can give a metal moments that are too large, or that the real one lacks, and can choose the wrong order."], "structure": {"cell": {"a": 3.993, "b": 15.124, "c": 15.11}, "sites": [["Y", "4c", 0, 0.1065, 0.25], ["Y", "8f", 0, 0.2447, 0.6259], ["Y", "8f", 0, 0.4644, 0.1199], ["Fe", "4c", 0, 0.3248, 0.25], ["Fe", "4c", 0, 0.9056, 0.25], ["Te", "8f", 0, 0.1178, 0.0386]], "relaxed_in": "r²SCAN+rVV10", "starting_structure": "a measured one from the Crystallography Open Database"}, "values": {"plasma_frequency_eV": 1.48, "rms_fermi_velocity_1e5_m_per_s": 2.38, "resistivity_times_mean_free_path_1e-16_ohm_m2": 58.4, "lowest_plasma_frequency_eV": 0.66, "highest_plasma_frequency_eV": 2.23, "resistivity_times_mean_free_path_along_best_axis_1e-16_ohm_m2": 27.1, "resistivity_times_mean_free_path_along_worst_axis_1e-16_ohm_m2": 215}, "ground_state": {"method": "r²SCAN+rVV10", "program": "dft", "energy_above_hull_meV_per_atom": 22, "magnetic_order": "antiferromagnetic"}, "notes_on_the_results": {"notes": ["The plasma frequency is 2.23 eV along a, 1.06 along c and 0.66 along b, with a root mean square of 1.48. On their own k-mesh, these sums have 0.37 states per eV and atom at the Fermi level.", "The resistivity times λ is 27.1 × 10⁻¹⁶ Ω m² along a, 102 along c and 215 along b, with a harmonic mean of 58.4."]}, "run_times": {"this_property": ["r²SCAN+rVV10 single point with band energies, 16 runs (36 atoms, 120 k-points, spin-polarised): from 1.8 min (bands at 28 k-points) to 7.5 min (bands at 259 k-points) on 16 vCPUs (AMD EPYC), summing to 69 min.", "BoltzTraP2, band interpolation and Boltzmann transport, 5 runs (36 atoms, 40 bands): from 4 s (28 irreducible k-points) to 13 s (775 irreducible k-points) on 4 vCPUs (AMD EPYC), summing to 31 s.", "Together these used 18 vCPU-hours."]}}